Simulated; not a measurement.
{"formula": "Tl2Ni2O5", "space_group": "P4/mmm", "property": "electric field gradients and quadrupole couplings", "method": {"name": "r²SCAN+U (U = 2.4 eV on Ni)", "program": "our DFT code", "known_error": "In our tests on 74 crystals, none a known magnet or with a U, 83 quadrupole couplings lay typically 10% from the measured ones, but small ones can be far off, and in four salts with nearly degenerate d orbitals Fe's Mössbauer splittings were mostly 1.6 to 3 times too large."}, "notes": ["The gradients are for atoms at rest. Vzz is the tensor's principal value of largest size. A coupling is the size of eQVzz/h, for the isotope's tabulated quadrupole moment Q (Stone, IAEA, INDC(NDS)-0833, 2021). A site's number counts its element's sites in the structure's order.", "Spin–orbit coupling is left out, which can move the gradients at and beside Tl. In our tests it moved some heavy elements' by next to nothing, and Bi's in Bi₂Se₃ by over half.", "The gradient at Ni is less sure than the known error says. In our repeats of gradients over 0.3 × 10²¹ V/m² that passed our other checks, our DFT code's and VASP's sizes differed by over a quarter at 17 of 48 sites of Ni and 12 of 44 of Ir, against 4% of all others.", "We haven't compared a gradient at Tl1 and Tl2 with measurement, so the known error doesn't cover it.", "The gradients are those of the magnetic state, whose order, uneven filling of the orbitals or slight distortion can give a site a gradient or an asymmetry that the structure's symmetry forbids. Where it makes a site's atoms differ, the largest is given. An NQR line leaves out the hyperfine field of that order, which would split it.", "The remaining notes are on the crystal's structure and ground state.", "r²SCAN+U can choose the wrong magnetic order, or give one to a crystal that really has none."], "caution": "Some of these results are doubtful; see the notes after them.", "values": {"sites": {"Tl1": {"Vzz_1e21_V_per_m2": 12.9, "asymmetry": 0.0}, "Tl2": {"Vzz_1e21_V_per_m2": -6.21, "asymmetry": 0.0}, "Ni": {"Vzz_1e21_V_per_m2": 4.05, "asymmetry": 0.0, "isotope": "61Ni", "quadrupole_coupling_size_MHz": 15.9, "highest_NQR_line_MHz": 7.93}, "O1": {"Vzz_1e21_V_per_m2": 1.17, "asymmetry": 0.0, "Vzz_axis": "along c (towards a neighbouring Ni)", "isotope": "17O", "quadrupole_coupling_size_MHz": 0.722, "highest_NQR_line_MHz": 0.217}, "O2": {"Vzz_1e21_V_per_m2": 6.95, "asymmetry": 0.46, "Vzz_axis": "at right angles to c (towards a neighbouring Ni)", "isotope": "17O", "quadrupole_coupling_size_MHz": 4.3, "highest_NQR_line_MHz": 1.24}}}, "structure": {"cell": {"a": 3.777, "c": 7.635}, "sites": [["Tl", "1a", 0, 0, 0], ["Tl", "1b", 0, 0, 0.5], ["Ni", "2h", 0.5, 0.5, 0.2578], ["O", "1c", 0.5, 0.5, 0], ["O", "4i", 0, 0.5, 0.3095]], "relaxed_in": "r²SCAN+U (U = 2.4 eV on Ni)", "starting_structure": "a calculated one from the Open Quantum Materials Database"}, "ground_state": {"method": "r²SCAN+U", "program": "our DFT code", "energy_above_hull_meV_per_atom": 255, "magnetic_order": "antiferromagnetic"}, "notes_on_the_results": {"notes": ["By Löwdin's projections, O1's p orbital along the axis of Vzz holds 1.66 electrons, and the two across it 1.62 each on average; O2's p orbital along the axis of Vzz holds 1.58 electrons, and the two across it 1.70 each on average. These counts move charge from anions to cations, so they compare only between sites with like neighbours, and to about 0.03 electron. In our tests an imbalance of under 0.2 electron followed the gradient poorly.", "At Tl1, Tl2 and Ni, a coarser mesh of k-points may change the gradient by up to a quarter, or by 0.04 × 10²¹ V/m² where it is small.", "The remaining notes are on the crystal's structure and ground state.", "The electrons with a U may settle in several states, and this is the lowest that a search found in this cell.", "The crystal comes out as a metal with its U, which suits insulators: a U favours moments, and an order of charges or orbitals that would open a gap can be missed."]}, "run_times": {"this_property": ["Our DFT code, r²SCAN+U single point with electric field gradients, 2 runs (9 atoms, spin-polarised): 43 s (3,584 k-points) and 77 s (1,690 k-points) on 16 vCPUs.", "Our DFT code, r²SCAN+U single point (9 atoms, 784 k-points, spin-polarised): 2.9 min on 4 vCPUs (Intel Xeon).", "Together these used 43 vCPU-minutes."]}}